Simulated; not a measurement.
{"formula": "NaZnZr2F11", "space_group": "C2/m", "property": "vacancy", "of": {"defect": "Zn vacancy", "charge": 0}, "method": {"name": "r²SCAN supercell, relaxed in a fixed cell", "program": "dft", "known_error": "In 25 pure metals the vacancy's energy was 0.3 eV from the measured one on average and up to 1.1 eV off, and five vacancies other than O's in compounds with a gap were 0.2 to 1.1 eV too low; no alloy or metallic compound was checked, and of magnetic compounds only two oxides, whose O vacancies were 0.3 and 0.9 eV too high."}, "notes": ["It is in a supercell of 75 atoms that repeats every 10.3 Å.", "In the compound the chemical potential of Zn is at most its element's, and wherever it is lower, the vacancy costs less by as much.", "Only the neutral defect was calculated, though in a crystal with a gap a charged one may cost less.", "The remaining notes are on the crystal's structure and ground state.", "The gap of a halide in r²SCAN is typically 25 to 35% too narrow, by our tests."], "caution": "Some of these results are doubtful; see the notes after them.", "structure": {"cell": {"a": 9.111, "b": 6.712, "c": 7.77, "beta": 116.36}, "sites": [["Na", "2a", 0, 0, 0], ["Zn", "2c", 0, 0, 0.5], ["Zr", "4i", 0.4935, 0, 0.764], ["F", "2d", 0, 0.5, 0.5], ["F", "4g", 0, 0.3277, 0], ["F", "4i", 0.2456, 0, 0.6506], ["F", "4i", 0.2673, 0, 0.1068], ["F", "8j", 0.0171, 0.2043, 0.3133]], "relaxed_in": "r²SCAN", "starting_structure": "a measured one from the Crystallography Open Database"}, "values": {"formation_energy_with_its_atom_put_in_its_element_eV": 9.9, "the_same_with_no_atom_moved_eV": 11.16, "element_as": "hcp Zn (space group P6_3/mmc)", "change_of_net_moment_muB": null}, "ground_state": {"method": "r²SCAN", "program": "dft", "energy_above_hull_meV_per_atom": 4, "magnetic_order": "none"}, "notes_on_the_results": {"notes": ["Relaxing moves the nearest atoms: 6 F by 0.18 Å outwards on average. The distances that shorten by 0.4 Å or more, to under 3.6 Å, are 4 F–Na from 2.74 to 2.25 Å and 2 F–F from 3.98 to 3.55 Å. Further out, 2 Na move by 0.7 Å.", "It has no moment. A state with 2.0 μB lies 0.16 eV lower in this cell. It was set aside, since it lies higher once each has its estimated correction for band filling. That estimate is rough for such a vacancy, so its moment is unsure. The crystal's gap in r²SCAN is 6.41 eV, and the vacancy leaves 2.0 holes in the valence band or near it. Electrons or holes crowd the band of so small a cell, and an estimate of that, 0.83 eV, has been taken off the energy. Even so, the vacancy's energy can lie 0.5 eV from a lone one's.", "Many real oxides, nitrides and halides trap a hole on one or two anions beside a cation's vacancy, and a functional without exact exchange tends to spread it. So such a vacancy's empty levels may lie much deeper in the gap, and nothing here shows that it is a shallow acceptor.", "The vacancy is set against the supercell relaxed without it, which lies 0.03 eV under the undistorted crystal. A learned potential (PET-OMat) gave DFT its first guess. It finds the crystal itself ready to distort, as DFT does, so it didn't look for other minima, and one may be lower. From the undistorted crystal, DFT reached the same energy. Four further starting structures for DFT had a new bond between two of the vacancy's anions. Those gave no clearly lower form."]}, "run_times": {"this_property": ["The learned potential PET-OMat, relaxations of a supercell with a vacancy (74 atoms, 1 defect position): 1.9 min on 16 vCPUs (AMD EPYC).", "r²SCAN relaxation in a fixed cell, 13 runs (8 k-points): from 62 s (74 atoms, 12 steps) to 4.0 min (74 atoms, spin-polarised, 15 steps) on 16 vCPUs (Intel Xeon), summing to 25 min.", "r²SCAN single point, 15 runs: from 32 s (74 atoms, 8 k-points) to 95 s (74 atoms, 8 k-points, spin-polarised) on 16 vCPUs (Intel Xeon), summing to 15 min.", "r²SCAN single point, 2 runs (15 atoms): 12 s (40 k-points) and 19 s (90 k-points) on 4 vCPUs (Intel Xeon).", "Together these used 11 vCPU-hours.", "Its runs, timed or not, include those on the perfect crystal, but not any shared ones behind its element's energy."]}}